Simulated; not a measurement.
{"property": "adsorption energy", "adsorbate": "SiMe2Cl2", "adsorbate_name": "dichlorodimethylsilane", "adsorbate_formula": "C2H6Cl2Si", "surface": "α-quartz SiO₂(0001) with 9.7 geminal silanols per nm²", "series": ["Adsorption of the methylchlorosilanes on α-quartz SiO₂(0001) with 9.7 geminal silanols per nm², changing the number of Cl", "Adsorption of SiMe2Cl2 on hydroxylated SiO₂, changing its form and face"], "definition": "The energy of the slab with one adsorbate, less those of the relaxed clean slab and the free adsorbate, so that a negative one means binding. It has no zero-point, thermal or spin–orbit term.", "method": "Plane-wave PAW DFT, with a dipole correction and Gaussian smearing of 0.01 eV, extrapolated to none. r²SCAN+rVV10 relaxed the slabs at a cutoff of 570 eV with the Γ point. rev-vdW-DF2, RPBE-D3, HSE06-D3 and ωB97M-V are self-consistent single points on those structures, at 510 eV (570 for ωB97M-V). D3 is the dftd3 library's, with zero damping for RPBE and Becke–Johnson damping for HSE06. The free adsorbate is in a box, at Γ, relaxed from a conformer that the learned potential OrbMol chose. The DFT code's cutoffs are the middle of a smooth edge, and its single points have its search for lower electronic states. The slab's runs have no spin, and that with the adsorbate was tested for a magnetic state.", "slab": "The slab was cut from the bulk crystal, with five planes of Si. Its lowest layers are held at the bulk's places, and their cut bonds are capped with OH. Its top was annealed with the learned potential PET-MAD-S 1.6, and r²SCAN+rVV10 then chose among several forms. Its cell has 35 Si, 84 O and 28 H, and one adsorbate on one side, which is 0.70 per nm².", "search": "The learned potential PET-MAD with D3 and another learned potential proposed poses from 240 starts and 48 further moves. DFT took a few steps in 10 trials, and went on to relax 4. The search was for the whole molecule, and didn't look for its reactions, whose products may lie much lower. Starts were put in contact, so a barrier may lie between the gas and a structure here.", "known_errors": "Against 14 measured energies of small molecules on hydroxylated silica, r²SCAN+rVV10 failed our check. It missed them by 0.51 eV on average (95% of their mean), mostly binding too strongly, and changes between like cases by 0.30 eV (326%). The other methods' errors in the energies were 83% in rev-vdW-DF2, 78% in RPBE-D3, 101% in HSE06-D3 and 93% in ωB97M-V. All but one of those cases set a powder against the best site of a small patch of glass, which has deep hollows and strained Si. They leave out additions across a Si–O bond, by a rule made after the first results. On quartz, the one crystal, r²SCAN+rVV10's error was 5%. None of those adsorbates had Cl or Si. In 76 adsorptions of molecules on silicon and, less often, its oxide and nitride, mostly weak ones, the mean differences from our values corrected to CCSD(T) were 8% (0.05 eV) for r²SCAN+rVV10, 10% for rev-vdW-DF2, 12% for ωB97M-V, 15% for RPBE-D3 and 17% for HSE06-D3. In 70 random cases, two searches that were at least as thorough as this one differed by over 0.05 eV in five (by up to 1.2 eV, or about 50%), and in a sixth only one of them found a minimum with the molecule whole. So a lower structure is missed in a few per cent or more. In 25 cases, 1.3 to 2 times the area moved the energy by 0.02 eV on average (1%), and 0.19 at most. In 27 cases on nine crystalline faces, a slab half as thick again moved it by 0.01 eV on average (1%) and 0.08 at most, but on rutile TiO₂(110) the thickness moved it by up to 0.3 eV (12%).", "adsorption_energy_eV": {"r²SCAN+rVV10": -0.39, "rev-vdW-DF2": -0.32, "RPBE-D3": -0.33, "HSE06-D3": -0.4, "ωB97M-V": -0.41}, "agreement": "The 5 functionals agree on the sign. They span 0.09 eV, or 23% of r²SCAN+rVV10's value.", "in_r²SCAN+rVV10": {"geometry": {"about": "A bond here is a distance within 0.4 Å of the sum of two covalent radii, or 0.3 Å with H.", "binding": "No atom of it is within bonding distance of the surface, and it has no ordinary hydrogen bond.", "pair_that_comes_nearest_to_a_bond_ang": {"adsorbate Cl to surface Si": 3.74}, "height_of_its_lowest_Cl_over_the_outermost_O_ang": 2.1, "its_most_changed_bonds_free_and_adsorbed_ang": {"Si–Cl": [[2.058, 2.069], [2.059, 2.061]]}, "largest_move_in_the_slab_but_for_H_ang": {"O": 0.05}, "shortest_distance_to_its_periodic_images_ang": 8.8}, "parts_of_the_energy_eV": {"straining_the_slab": 0.01, "straining_the_adsorbate": 0.0, "joining_the_two_in_those_shapes": -0.4}, "rVV10's_term_within_the_whole_eV": -0.25, "bader_charges_e": {"net_on_the_adsorbate's_atoms": 0.01}, "dipole_of_the_free_adsorbate_debye": 2.35, "shift_of_the_vacuum_level_on_adsorption_eV": -0.48, "structure": {"about": "In Å, from the slab's nearest atom, with z along the outward normal.", "cell_ang": [[12.878, 0.0, 0.0], [-6.439, 11.153, 0.0], [0.0, 0.0, 30.0]], "adsorbate": ["Si 1.07 0.30 3.32", "C 1.70 0.65 5.02", "H 0.90 0.54 5.75", "H 2.50 -0.04 5.27", "H 2.09 1.67 5.08", "C 0.40 -1.41 3.10", "H 1.18 -2.14 3.28", "H 0.01 -1.54 2.10", "H -0.41 -1.58 3.82", "Cl 2.63 0.59 2.00", "Cl -0.40 1.68 2.88"], "nearest_atoms_of_the_slab": ["O 0.00 0.00 0.00", "H -0.96 -0.17 -0.05", "H 1.27 -3.01 -0.10", "O 1.68 -2.13 -0.27", "H 0.38 1.81 -0.04", "H 2.78 3.01 0.07", "H 4.97 0.20 -0.06", "H 3.69 -1.74 0.05", "Si 0.95 -0.88 -0.99", "O 3.73 3.23 0.02", "O 0.80 2.65 -0.29", "O 4.64 -1.56 0.04", "O 2.21 0.02 -1.47", "O 5.38 1.07 -0.26", "O -2.91 -0.53 -0.27"]}}, "orbital_levels_from_the_vacuum_eV": {"about": "A thin slab's edges differ from a thick crystal's, and may be those of either face. An empty level within 1.2 eV of the vacuum is left out.", "r²SCAN+rVV10": {"clean_slab_over_the_whole_zone": {"highest_filled": -8.37, "lowest_empty": -1.91}, "free_adsorbate": {"highest_filled": -7.6}, "with_the_adsorbate_on_the_mesh": {"highest_filled": -7.44, "lowest_empty": -1.44, "shares_of_those_on_the_adsorbate": [0.96, 0.02]}}, "HSE06": {"clean_slab_over_the_whole_zone": {"highest_filled": -9.29, "lowest_empty": -1.64}, "free_adsorbate": {"highest_filled": -8.25}, "with_the_adsorbate_on_the_mesh": {"highest_filled": -8.07, "shares_of_those_on_the_adsorbate": [0.97]}}}, "runs_below": "They are those on the slab with its adsorbate, and any that ran out of memory. The references' had like inputs, and are left out with their warnings. The first steps were stopped after six on purpose, which the DFT code can call a failure.", "run_times": ["relaxations with a learned potential, and not DFT (158 atoms): 30 s on one shared H100.", "search for poses with the learned potential PET-MAD-S 1.6.0 and D3 (158 atoms): 1,904 s on 16 vCPUs (AMD EPYC).", "r²SCAN+rVV10 first steps from several poses in the DFT code, 3 runs (158 atoms): 135 to 312 s each on 8 vCPUs (AMD EPYC).", "r²SCAN+rVV10 relaxation, 4 runs (158 atoms): 80 to 591 s each on 8 vCPUs (Intel Xeon).", "r²SCAN+rVV10 single point, 2 runs (158 atoms): 102 to 694 s each on 8 vCPUs (AMD EPYC, Intel Xeon).", "rev-vdW-DF2 and RPBE single points (158 atoms): 42 s on 8 vCPUs (AMD EPYC).", "HSE06 single point (158 atoms): 349 s on 8 vCPUs (AMD EPYC).", "run in the DFT code that needed more memory: 613 s on 8 vCPUs (AMD EPYC).", "ωB97M-V single point (158 atoms): 950 s on 16 vCPUs (Intel Xeon)."]}